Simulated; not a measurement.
{"formula": "SrMg8Rh4", "space_group": "I4/mmm", "property": "electric field gradients and quadrupole couplings", "method": {"name": "r²SCAN", "program": "dft", "known_error": "In our tests on 74 crystals, 83 quadrupole couplings of various elements lay typically 10% from the measured ones, and within 25% four times in five, though small ones can be far off."}, "notes": ["The gradients are for atoms at rest. Vzz is the tensor's principal value of largest size. A coupling is the size of eQVzz/h, for the isotope's tabulated quadrupole moment Q (Stone, IAEA, INDC(NDS)-0833, 2021). A site's number counts its element's sites in the structure's order."], "caution": "Some of these results are doubtful; see the notes after them.", "structure": {"cell": {"a": 9.204, "c": 5.784}, "sites": [["Sr", "2a", 0, 0, 0], ["Mg", "8i", 0.3316, 0, 0], ["Mg", "8j", 0.2719, 0.5, 0], ["Rh", "8f", 0.25, 0.25, 0.25]], "relaxed_in": "r²SCAN", "starting_structure": "a calculated one from the Alexandria database"}, "values": {"sites": {"Sr": {"Vzz_1e21_V_per_m2": 2.02, "asymmetry": 0.0, "isotope": "87Sr", "quadrupole_coupling_size_MHz": 14.9, "highest_NQR_line_MHz": 2.49}, "Mg1": {"Vzz_1e21_V_per_m2": 2.39, "asymmetry": 0.9, "Vzz_axis": "at right angles to c (along its bonds to Mg and Sr)", "isotope": "25Mg", "quadrupole_coupling_size_MHz": 11.5, "highest_NQR_line_MHz": 3.09}, "Mg2": {"Vzz_1e21_V_per_m2": -2.53, "asymmetry": 0.77, "Vzz_axis": "at right angles to c", "isotope": "25Mg", "quadrupole_coupling_size_MHz": 12.2, "highest_NQR_line_MHz": 3.35}, "Rh": {"Vzz_1e21_V_per_m2": -14.8, "asymmetry": 0.12}}}, "ground_state": {"method": "r²SCAN", "program": "dft", "energy_above_hull_meV_per_atom": 63, "magnetic_order": "none"}, "notes_on_the_results": {"notes": ["At Sr and Rh, a coarser mesh of k-points may change the gradient by up to a quarter, or by 0.04 × 10²¹ V/m² where it is small.", "Where the asymmetry is near 1, Vzz's sign and axis say little."]}, "run_times": {"this_property": ["r²SCAN single point with electric field gradients (13 atoms, 768 k-points): 9 s on 16 vCPUs (AMD EPYC).", "r²SCAN single point with electric field gradients (13 atoms, 360 k-points): 17 s on 4 vCPUs (AMD EPYC).", "Together these used 3.5 vCPU-minutes."]}}